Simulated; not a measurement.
{"film": "amorphous SiOₓ with x = 1.75", "guest": "Os", "charge": "0", "method": "Plane-wave PAW DFT in our DFT code, at Γ, in fixed periodic cells with one added atom of the guest. Many starts were proposed by a learned potential, and r²SCAN found every structure here, with a cutoff of 330 eV, coarse grids and a held total spin. Energies are single points at those structures, with a free spin and the program's search for lower electronic states, in r²SCAN, r²SCAN+rVV10 and PBEsol at 570 eV, and in HSE06 and DD-PBE0 at 510 eV. (The cutoffs are smooth, and the program's warnings quote their upper ends, 10% higher.) Another method may prefer another site, spin or path than r²SCAN's. DD-PBE0 is PBE0 with 1/ε∞ of exact exchange, here 0.43. A full shell with a wide gap was tested for a magnetic state only in r²SCAN. There is no spin–orbit coupling, and no thermal or zero-point term. A cell's highest filled and lowest empty Kohn–Sham levels are given where they lie at the guest, shifted for its images, which can put them outside the gap.", "cells": "The film is modelled by 5 periodic cells, with no surface, which were chosen from 12 for a low energy and a wide gap. Each was built from chosen groups, with no dangling bond, by Wooten, Winer and Weaire's bond switching on our own rough springs, at a chosen 2.2 g/cm³, so its chemistry is assumed, and a deposited film has more defects. The learned potential PET-MAD-S 1.6 then relaxed each, with or without a brief anneal, and kept whichever of 30 or more local disturbances lowered it, and r²SCAN+rVV10 relaxed it to zero stress. This record uses 2 of them.", "check_against_measurements": "This film and charge haven't been checked. In the method's main check, which it missed, singly charged ions' barriers in SiO₂ and As₂Se₃ were about a quarter too low. Six looser comparisons were from 56% too low to 31% too high, and four disputed or doubtful measurements were missed by factors of 2 to 9.", "known_errors": "Cells' barriers scatter by a median 21% of their mean. A missed chain leaves a barrier too high, and a missed site too low. Searched twice as hard from another seed, 11 barriers under 2.8 eV moved by a mean of 7% (37% at worst). Higher ones are usually too high: 11 moved by a mean of 12% (39% at worst), mostly downwards. The RPA, at r²SCAN's structures, differed from 113 full shells' barriers by a mean of 4%, and VASP's r²SCAN from 14 barriers by 1%. In cells four times as large, 9 barriers at charge +1 moved by a mean of 1.4%, and 3 other saddles weren't found again. Real films have rarer and deeper traps, and other defects, than a few small cells do.", "film_alone": {"atoms_in_a_cell": {"Si": 40, "O": 70}, "density_g_per_cm3": 2.28, "r²SCAN_permittivity_at_Γ_as_a_median_of_three_cells": {"static": 4.16, "optical": 2.35}, "gap_at_Γ_eV": {"r²SCAN": 4.88, "r²SCAN+rVV10": 4.83, "PBEsol": 4.38, "HSE06": 5.78, "DD-PBE0": 8.06}}, "definitions": "A cell's barrier is the highest top on the lowest chain of hops found that takes the guest from its lowest site to a site at least 10 Å away, and counts from the lowest site. The search, in r²SCAN, pulled the guest from the low sites in many directions, ran elastic bands between some of them, converged the saddles that mattered, and relaxed to both sides of each. The other methods were run only at the first site and r²SCAN's one or two highest tops, so they can miss their own highest. It's that atom's own barrier, with no field and no other defect. The charge is the whole cell's, and the barrier has no correction for its images. The film's strain energy is that of its atoms as they stand, with the guest taken away, over the untouched film. Its lasting change compares the last site with the first, each emptied and relaxed. Two of the film's atoms count as bonded up to 0.33 Å over their covalent radii's sum, unless both are Si, Ge, B or P and they share two or more N, O or C neighbours. A bond is listed as broken or made only if their distance also changes by over 0.5 Å, and a metal's contacts with metals, Si or Ge aren't listed.", "this_charge's_mean_energy_over_the_stablest_at_mid-gap_eV": {"r²SCAN": 0.0, "HSE06": 0.0}, "mean_barrier_eV": {"r²SCAN": 4.12, "r²SCAN+rVV10": 4.07, "PBEsol": 3.91, "HSE06": 4.12, "DD-PBE0": 4.13}, "methods_spread_percent_of_r²SCAN's": 5, "methods_agree_on_the_cells'_order": true, "rates": {"about": "log₁₀ of the rate a second of such a move, from each method's mean barrier, with an assumed prefactor of 10¹³ a second, no field, and the film and the charge unchanged. An error of 0.2 eV is 1.5 powers of ten at 400 °C.", "100 °C": {"r²SCAN": -42.6, "r²SCAN+rVV10": -42.0, "PBEsol": -39.8, "HSE06": -42.6, "DD-PBE0": -42.8, "r²SCAN's_slowest_and_fastest_cells": [-54.0, -31.4]}, "400 °C": {"r²SCAN": -17.8, "r²SCAN+rVV10": -17.5, "PBEsol": -16.3, "HSE06": -17.8, "DD-PBE0": -17.9, "r²SCAN's_slowest_and_fastest_cells": [-24.1, -11.6]}}, "by_cell": {"cell 1": {"search": "12 paths that a learned potential proposed, 1046 pulls (404 of them drawing together atoms of the film that had lost a bond) and 26 bands met 443 sites and 71 converged saddles, in 40,908 force calls, of which the last 14,674 gained little or nothing.", "barrier_eV": {"r²SCAN": 4.96, "r²SCAN+rVV10": 4.9, "PBEsol": 4.73, "HSE06": 4.84, "DD-PBE0": 4.65}, "r²SCAN": {"lowest_site": {"film's_bonds_changed": {"broken": {"Si–O": 1, "Si–Si": 2}, "made": {"Si–Si": 2, "Si–O": 1}}, "neighbours_Å": "Si 2.28, Si 2.30, Si 2.31, Si 2.31", "cell's_moment_μB": 0, "highest_filled_level": {"over_the_film's_valence_edge_eV": 0.54, "share_on_the_guest": 0.61}, "lowest_empty_level": {"over_the_film's_valence_edge_eV": 3.18, "share_on_the_guest": 0.46}, "film's_strain_energy_eV": 5.3, "atoms_within_3.6_Å_of_the_guest_xyz": "Si 1.48 -1.28 1.16; Si -2.21 -0.53 0.37; Si 0.12 -2.22 -0.61; Si -0.92 0.86 1.94; O 0.90 -1.60 -1.92; O -2.53 0.51 1.62; O 1.13 -2.81 0.55; O -2.99 -0.20 -1.04; O -1.10 3.16 -0.12; O 1.61 -1.28 2.77; Si -0.53 3.10 1.41; O -2.70 -1.97 0.92"}, "highest_top": {"distance_from_the_lowest_site_Å": 7.7, "film's_bonds_changed_since_then": {"broken": {"Si–Si": 2, "Si–O": 1}, "made": {"Si–O": 1, "Si–Si": 2}}, "neighbours_Å": "O 2.10, O 2.18, O 2.20, Si 2.46, Si 2.48", "cell's_moment_μB": 0.0, "guest's_Hirshfeld_moment_μB": 0.03, "highest_filled_level": {"over_the_film's_valence_edge_eV": 2.3, "share_on_the_guest": 0.51}, "lowest_empty_level": {"over_the_film's_valence_edge_eV": 3.56, "share_on_the_guest": 0.68}, "film's_strain_energy_eV": 2.07, "atoms_within_3.6_Å_of_the_guest_xyz": "O -1.45 0.53 -1.43; O 1.70 -1.14 -0.74; O 1.45 -0.51 1.57; Si -1.88 -1.14 -1.09; Si -1.85 -1.15 1.19; O 0.47 2.75 0.06; O -2.44 0.46 1.30; O 1.82 1.14 -1.98; Si 2.49 -1.47 0.69; Si 0.47 -0.81 2.88; O -0.80 -1.67 2.41; Si 2.05 -0.43 -2.21; Si 1.03 2.48 -1.48; O -1.08 -2.07 -2.17; Si -1.59 1.74 -2.56; O 0.03 0.62 3.45"}, "hops": [{"top_eV": 2.78, "neighbours_at_the_top_Å": "O 1.92, Si 2.16, Si 2.19, Si 2.27", "next_site_eV": 1.48, "neighbours_there_Å": "O 1.89, Si 2.14, Si 2.18, Si 2.29", "guest_moves_Å": 1.6, "film's_largest_move_Å": 1.8, "lesser_sites_passed": 2}, {"top_eV": 4.09, "neighbours_at_the_top_Å": "O 1.90, Si 2.17, Si 2.26, Si 2.32", "next_site_eV": 2.96, "neighbours_there_Å": "O 1.93, Si 2.18, Si 2.38, Si 2.44, O 2.55, Si 2.61", "guest_moves_Å": 0.9, "film's_largest_move_Å": 1.5}, {"top_eV": 3.71, "neighbours_at_the_top_Å": "O 1.88, Si 2.23, Si 2.33, Si 2.37", "next_site_eV": 1.77, "neighbours_there_Å": "Si 2.10, Si 2.20, O 2.20, Si 2.28", "guest_moves_Å": 3.5, "film's_largest_move_Å": 1.7, "lesser_sites_passed": 4}, {"top_eV": 2.47, "top_is": "the highest point of a pull or a band, as no saddle converged", "neighbours_at_the_top_Å": "O 1.90, Si 2.34, Si 2.36, Si 2.39, O 2.62", "next_site_eV": 2.23, "neighbours_there_Å": "O 1.90, Si 2.30, Si 2.33, Si 2.37, O 2.44", "guest_moves_Å": 2.5, "film's_largest_move_Å": 1.2, "lesser_sites_passed": 3}, {"top_eV": 4.31, "neighbours_at_the_top_Å": "O 1.83, Si 2.23", "next_site_eV": 3.85, "neighbours_there_Å": "O 1.87, O 2.18, Si 2.28, O 2.42", "guest_moves_Å": 2.8, "film's_largest_move_Å": 1.8, "lesser_sites_passed": 1}, {"top_eV": 4.96, "top_is": "the highest point of a pull or a band, as no saddle converged", "neighbours_at_the_top_Å": "O 2.10, O 2.18, O 2.20, Si 2.46, Si 2.48", "next_site_eV": 2.9, "neighbours_there_Å": "O 2.25, Si 2.25, Si 2.27, O 2.50", "guest_moves_Å": 4.8, "film's_largest_move_Å": 1.0, "lesser_sites_passed": 4}], "film's_bonds_changed_at_the_end": {"broken": {"Si–Si": 3, "Si–O": 1}, "made": {"Si–O": 1, "Si–Si": 2}}, "lasting_change_in_the_film_eV": -0.67}}, "cell 2": {"search": "10 paths that a learned potential proposed, 910 pulls (213 of them drawing together atoms of the film that had lost a bond) and 17 bands met 229 sites and 73 converged saddles, in 29,052 force calls, of which the last 7,861 gained little or nothing.", "barrier_eV": {"r²SCAN": 3.28, "r²SCAN+rVV10": 3.24, "PBEsol": 3.09, "HSE06": 3.39, "DD-PBE0": 3.61}, "r²SCAN": {"lowest_site": {"film's_bonds_changed": {"broken": {"Si–Si": 1}, "made": {"Si–O": 1}}, "neighbours_Å": "Si 2.19, Si 2.21, Si 2.26, O 2.58", "cell's_moment_μB": 0, "highest_filled_level": {"over_the_film's_valence_edge_eV": 1.39, "share_on_the_guest": 0.76}, "lowest_empty_level": {"over_the_film's_valence_edge_eV": 3.88, "share_on_the_guest": 0.43}, "film's_strain_energy_eV": 5.17, "atoms_within_3.6_Å_of_the_guest_xyz": "Si -1.47 0.41 -1.58; Si -2.02 0.20 0.88; Si 0.67 2.12 -0.42; O 1.32 -2.06 0.83; O -2.99 -0.22 -0.64; O 1.74 2.44 0.82; O 1.57 2.07 -1.81; O -1.18 -0.46 -2.90; O -2.41 -1.02 1.89; O 2.38 -0.50 2.45; Si 2.83 -1.51 1.30; O -2.18 1.81 -2.07; Si 0.29 -3.11 1.70; O -2.92 1.43 1.44"}, "highest_top": {"distance_from_the_lowest_site_Å": 3.1, "film's_bonds_changed_since_then": {"broken": {"Si–O": 1, "Si–Si": 1}, "made": {"Si–Si": 1}}, "neighbours_Å": "Si 2.28, Si 2.29, O 2.30, Si 2.45, O 2.56", "cell's_moment_μB": 0.0, "guest's_Hirshfeld_moment_μB": 0.19, "highest_filled_level": {"over_the_film's_valence_edge_eV": 0.77, "share_on_the_guest": 0.38}, "lowest_empty_level": {"over_the_film's_valence_edge_eV": 2.11, "share_on_the_guest": 0.52}, "film's_strain_energy_eV": 5.33, "atoms_within_3.6_Å_of_the_guest_xyz": "Si -0.02 0.81 2.13; Si 2.07 -0.80 0.58; O -1.53 -1.57 0.69; Si -0.82 2.31 0.11; O -1.86 1.48 -0.93; O -0.84 2.16 1.78; O 0.39 -1.61 -2.42; O 2.04 -2.22 -0.26; O -1.02 -0.19 3.00; O 3.18 0.18 -0.16; Si -1.35 -1.65 2.39; Si 1.60 -2.54 -1.79; O 1.19 1.23 3.15"}, "hops": [{"top_eV": 3.28, "neighbours_at_the_top_Å": "Si 2.28, Si 2.29, O 2.30, Si 2.45, O 2.56", "next_site_eV": 0.21, "neighbours_there_Å": "O 2.25, Si 2.28, Si 2.28, Si 2.30, Si 2.31, O 2.48", "guest_moves_Å": 4.8, "film's_largest_move_Å": 1.4, "lesser_sites_passed": 9}, {"top_eV": 2.53, "neighbours_at_the_top_Å": "O 2.29, Si 2.29, Si 2.30, Si 2.30, Si 2.32, O 2.40", "next_site_eV": 1.44, "neighbours_there_Å": "Si 2.21, Si 2.29, Si 2.32, O 2.35, Si 2.36, O 2.43", "guest_moves_Å": 2.1, "film's_largest_move_Å": 0.7, "lesser_sites_passed": 1}, {"top_eV": 3.01, "neighbours_at_the_top_Å": "Si 2.22, Si 2.23, Si 2.49, O 2.56", "next_site_eV": 1.86, "neighbours_there_Å": "O 1.98, Si 2.27, Si 2.30, Si 2.31, O 2.43", "guest_moves_Å": 2.4, "film's_largest_move_Å": 1.5, "lesser_sites_passed": 1}, {"top_eV": 2.75, "neighbours_at_the_top_Å": "O 1.86, Si 2.33, Si 2.34, Si 2.50", "next_site_eV": 1.14, "neighbours_there_Å": "O 2.11, Si 2.16, Si 2.29, Si 2.31", "guest_moves_Å": 1.6, "film's_largest_move_Å": 1.3, "lesser_sites_passed": 3}, {"top_eV": 2.52, "neighbours_at_the_top_Å": "O 2.00, Si 2.21, Si 2.32, Si 2.37", "next_site_eV": 1.21, "neighbours_there_Å": "O 2.13, Si 2.15, Si 2.22, Si 2.32, O 2.34", "guest_moves_Å": 0.4, "film's_largest_move_Å": 2.0, "lesser_sites_passed": 1}, {"top_eV": 2.66, "top_is": "the highest point of a pull or a band, as no saddle converged", "neighbours_at_the_top_Å": "Si 2.17, Si 2.32, Si 2.40, Si 2.45", "next_site_eV": 0.01, "neighbours_there_Å": "Si 2.16, O 2.21, Si 2.27, Si 2.31, O 2.44", "guest_moves_Å": 2.1, "film's_largest_move_Å": 0.9}], "film's_bonds_changed_at_the_end": {"broken": {"Si–O": 4, "Si–Si": 1}, "made": {"Si–Si": 1, "Si–O": 3}}, "lasting_change_in_the_film_eV": 2.41}}}, "doubts": ["Some of these results are doubtful; see the notes after them."], "notes_on_the_results": {"doubts": ["The highest top in cell 1 is the highest point of a pull or a band, as no saddle converged, so it's rough.", "In cell 2 the guest leaves the film damaged, so a lower way probably exists, which may be a collective one."]}, "run_times": ["further relaxations at one charge, in r²SCAN at the searches' cutoff, in our DFT code, 2 runs (111 atoms): 106 to 123 s each on one H100.", "a stretch of the search for hops, in r²SCAN at the searches' cutoff, in our DFT code, 5 runs (111 atoms): 387 to 2,853 s each on one H100.", "searches for saddles and their ends with a learned potential, and not DFT, 4 runs (111 atoms): 531 to 590 s each on one shared H100.", "saddles from proposed paths, in r²SCAN at the searches' cutoff, in our DFT code, 2 runs (111 atoms): 332 to 411 s each on one H100.", "single points in r²SCAN, with the search for lower states, in our DFT code, 8 runs (110 to 111 atoms): 53 to 1,656 s each on 8 vCPUs (AMD EPYC 9755).", "single points in r²SCAN, then r²SCAN+rVV10, then PBEsol, with the search for lower states, in our DFT code, 4 runs (111 atoms): 300 to 716 s each on 8 vCPUs (AMD EPYC 9755).", "single points in HSE06, then DD-PBE0, with the search for lower states, in our DFT code, 4 runs (111 atoms): 29 to 85 s each on one H100.", "relaxations of the film with the guest taken out, in r²SCAN at the searches' cutoff, in our DFT code, 2 runs (110 atoms): 177 to 330 s each on 4 vCPUs (AMD EPYC 9755)."]}